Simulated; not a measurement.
{"formula": "PdSO3", "space_group": "P2_1/m", "property": "lattice thermal conductivity", "of": {"temperature_K": 300}, "method": {"name": "the phonons' Boltzmann equation with three-phonon, four-phonon and isotope scattering, and wave-like tunnelling between branches, on forces from r²SCAN+rVV10", "program": "The DFT code, and phono3py 4.13, with our own scripts for the force constants, the four-phonon rates and the isotopes' scattering", "known_error": "In our test of r²SCAN+rVV10 near 300 K on 14 crystals of layers or chains, and none of molecules, it was typically a factor of 1.4 from the measured value, and mostly too high. Our first tests had four-phonon rates from the quartic constants alone. With this record's method, on r²SCAN's or r²SCAN+rVV10's forces from the DFT code, 68 crystals' conductivities near 300 K lay a median of 12% above their measured values, and missed them by a factor of 1.3 on average. Most of those have no molecular ion."}, "notes": ["The crystal is taken as perfectly ordered, and any mixing of its elements on one kind of site, as in a solid solution, would usually lower the conductivity, and greatly if their masses differ widely.", "The conductivity is a mean over directions, for the perfect lattice as it is at 0 K, whether or not that survives to this temperature.", "The force constants were fitted to the forces in 142 randomly displaced supercells, with Born charges found by perturbation theory with r²SCAN.", "Across weak bonds the value is the least sure: in three layered crystals, other random supercells moved it by 11 to 24%, and the ratio of the best direction to the worst by up to 37%.", "The strongest bonds set the cubic forces' share, which says little of a loosely held atom.", "The carriers' medians are weighted by the heat that each mode carries, and that of the free path needn't be the product of the other two. These medians follow whichever modes still carry the heat, so more scattering can raise them.", "The carriers' speed along a direction is only its part that way, and the figures that name no direction are of the mean.", "Branches are counted from the lowest at each wavevector.", "The phonons' mesh has 1,089 wavevectors, and a listed mode's share of the heat is that of all its equivalent wavevectors together. The modes nearest Γ also stand for the longer waves that the mesh misses, so their shares, and those of the lowest frequencies, depend on the mesh. The four-phonon rates are sampled at random, so the lifetime and share of a mode that is scattered mostly that way can be far off.", "Tunnelling between branches is in the conductivity, and is left out of the shares of the heat and of the medians.", "An element's sites are numbered in the order in which the structure lists them.", "Wavevectors q are in the reciprocal axes of the conventional cell."], "caution": "The crystal's structure or ground state is in some doubt; see the notes after the results.", "values": {"conductivity_W_per_m_K": 9.3, "conductivity_by_axis_W_per_m_K": {"a": 3.7, "b": 17, "c": 9.5}, "principal_conductivities_W_per_m_K": [1.6, 9.5, 17], "isotopically_pure_conductivity_W_per_m_K": 9.4, "conductivity_in_100_nm_grains_W_per_m_K": 6.7, "conductivity_by_axis_within_one_100_nm_grain_W_per_m_K": {"a": 2.5, "b": 12, "c": 6.5}, "frequency_below_which_heat_is_carried_in_100_nm_grains_cm-1": {"50%": 72, "90%": 180}, "percent_of_heat_by_the_lowest_three_branches_in_100_nm_grains": 69, "lattice_thermal_diffusivity_mm2_per_s": 4.6, "isochoric_heat_capacity_MJ_per_m3_K": 2.04, "heat_carriers": {"median_free_path_nm": 32, "median_speed_km_per_s": 3.4, "median_lifetime_ps": 8.1, "percent_of_heat_capacity_that_carries_half_the_heat": 2.2}, "heat_carriers_along_the_best_direction": {"median_speed_km_per_s": 3.1, "median_lifetime_ps": 6.3, "percent_of_heat_capacity_that_carries_half_the_heat": 1.6}, "heat_carriers_along_the_worst_direction": {"median_speed_km_per_s": 1.6, "median_lifetime_ps": 12, "percent_of_heat_capacity_that_carries_half_the_heat": 0.37}, "frequency_below_which_heat_is_carried_cm-1": {"50%": 59, "90%": 164}, "percent_of_heat_by_frequency_cm-1": {"0 to 50": 30, "50 to 75": 35, "75 to 100": 13, "100 to 125": 5, "125 to 150": 5, "150 to 175": 5, "175 to 200": 3, "200 to 225": 0, "over 225": 5}, "percent_of_heat_by_branch": {"1": 24, "2": 27, "3": 25, "4": 5, "5": 2, "6": 3, "7 to 30": 14}, "modes_that_carry_the_most_heat": [{"branch": 3, "at": "q = (1/11, 1/9, 0)", "equivalent_wavevectors": 4, "frequency_cm-1": 51, "speed_km_per_s": 8.1, "lifetime_ps": 14, "percent_of_heat": 1.8}, {"branch": 3, "at": "q = (1/11, 0, −1/11)", "equivalent_wavevectors": 2, "frequency_cm-1": 39, "speed_km_per_s": 6.1, "lifetime_ps": 32, "percent_of_heat": 1.4}, {"branch": 3, "at": "q = (0, 1/9, 1/11)", "equivalent_wavevectors": 4, "frequency_cm-1": 52, "speed_km_per_s": 7.7, "lifetime_ps": 12, "percent_of_heat": 1.4}, {"branch": 3, "at": "q = (1/11, 1/9, −1/11)", "equivalent_wavevectors": 4, "frequency_cm-1": 52, "speed_km_per_s": 7.6, "lifetime_ps": 12, "percent_of_heat": 1.4}, {"branch": 3, "at": "q = (0, 0, 1/11)", "equivalent_wavevectors": 2, "frequency_cm-1": 38, "speed_km_per_s": 6.2, "lifetime_ps": 28, "percent_of_heat": 1.3}, {"branch": 3, "at": "q = (1/11, 1/9, 1/11)", "equivalent_wavevectors": 4, "frequency_cm-1": 54, "speed_km_per_s": 7.5, "lifetime_ps": 12, "percent_of_heat": 1.1}, {"branch": 2, "at": "q = (1/11, 1/9, −1/11)", "equivalent_wavevectors": 4, "frequency_cm-1": 39, "speed_km_per_s": 5.2, "lifetime_ps": 19, "percent_of_heat": 1.1}, {"branch": 2, "at": "q = (0, 1/9, 1/11)", "equivalent_wavevectors": 4, "frequency_cm-1": 39, "speed_km_per_s": 5.3, "lifetime_ps": 18, "percent_of_heat": 1.0}], "heat_capacity_weighted_anharmonic_linewidth_percent_of_frequency": 1.6, "cubic_forces_at_classical_thermal_displacements_percent_of_harmonic": 14, "four_phonon_percent_of_heat_carrying_phonons_scattering": 18, "tunnelling_percent_of_conductivity": 2}, "structure": {"cell": {"a": 5, "b": 6.343, "c": 5.042, "beta": 119.34}, "sites": [["Pd", "2e", 0.157, 0.25, 0.3517], ["S", "2e", 1.0114, 0.25, 0.6906], ["O", "2e", 0.2816, 0.25, 1.001], ["O", "4f", 0.1983, 0.5679, 0.3555]], "relaxed_in": "r²SCAN+rVV10", "starting_structure": "a calculated one from the Alexandria database"}, "ground_state": {"method": "r²SCAN+rVV10", "program": "dft", "energy_above_hull_meV_per_atom": 53, "magnetic_order": "none"}, "notes_on_the_results": {"notes": ["The isotopes' scattering is by Tamura's formula, with each atom's density of modes from our own sum over 33,333 wavevectors, in place of phono3py's widths.", "The four-phonon rates are our own sum of the golden rule. Beside the quartic constants, their amplitude has the cubic ones in second order, which cancel much of the quartic term where stiff bonds swing.", "Resonances, which the three-phonon rates already count, are subtracted from the four-phonon ones, and a rate that then falls below zero is set to zero.", "The direction of the lowest principal value lies 1° from the normal to b and c.", "The conductivity would be 25% higher without four-phonon scattering, and 5% lower in the relaxation-time approximation.", "Our own correction for the longest sound waves, which phono3py's mesh samples poorly, gives 7% of the conductivity.", "The grains' walls are taken to scatter every phonon. The conductivity in grains includes 0.22 W/(m K) of tunnelling, which was calculated again with the walls' scattering added to the modes' widths. The values by axis within one grain include tunnelling.", "By the fitted force constants, the lowest optical mode at Γ is 104 cm⁻¹, with 72% of its kinetic energy on O (42% on O2 and 30% on O1) and 28% on Pd; and the lowest mode of the waves that double the cell, at q = (1/2, 0, 0), is 17 cm⁻¹, moving the atoms mostly along c, with 58% of its kinetic energy on Pd, 25% on O (16% on O2) and 17% on S. Under 40 cm⁻¹ the fit can be off by tens of cm⁻¹, and can hide a weak instability. A mode can be low because its atoms are heavy, so these shares needn't show which atom is held most loosely.", "A separate calculation of its harmonic spectrum, by frozen waves, found no imaginary mode at its own wavevectors.", "The remaining notes are on the crystal's structure and ground state.", "Learned potentials relaxed some other structures of this formula and put them higher, and DFT didn't calculate them, so one may still be lower.", "In our tests on compounds of Rh, Ir, Pd, Pt or Au with oxygen or a halogen, so narrow a gap in r²SCAN+rVV10 was typically 45 to 65% narrower than HSE06's, which may itself be too wide."]}, "run_times": {"this_property": ["Drawing of randomly displaced supercells: 2 s on 4 vCPUs (AMD EPYC).", "r²SCAN+rVV10 single point, 146 runs: from 6 s (30 atoms, 2×2×2 k-mesh) to 1.8 min (50 atoms, 12 k-points) on 4 vCPUs, summing to 61 min.", "r²SCAN DFPT permittivity and Born charges with their ground state (10 atoms, 160 k-points, 648-point k-mesh for the density and further k-points of its own for the field's response): 4.9 min on 4 vCPUs (AMD EPYC 9R45).", "phono3py and our own script, phonon Boltzmann transport with three-phonon scattering and randomly sampled four-phonon processes, after a fit of force constants to given forces (10 atoms, 1,089 three-phonon q-points): 13 min on 16 vCPUs (AMD EPYC).", "Together these used 7.9 vCPU-hours."]}}